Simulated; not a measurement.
{"formula": "Ca2AlTaO6", "space_group": "P2_1/c", "property": "relaxed structure and ground state", "method": {"name": "revPBE", "program": "dft", "in_general": "The crystal is relaxed with density functional theory in a plane-wave PAW code, using revPBE, a GGA functional, with spin. DFT starts from a learned potential's guess (PET-MAD or PET-OMat) where that lies near the starting structure, and from the starting structure too where the guess goes far. A few collinear magnetic orders are tried wherever a moment survives, and the relaxation keeps the starting symmetry unless such an order lowers it. All this is at 0 K, for perfectly ordered crystals, without zero-point energy, spin–orbit coupling, a Hubbard U or long-range dispersion forces."}, "values": {"volume_Å3_per_atom": 11.58, "density_g_per_cm3": 5.51, "formation_energy_eV_per_atom": -2.887, "band_gap_eV": 4.23, "least_direct_gap_eV": 4.31, "magnetic_order": "none"}, "structure": {"cell": {"a": 5.439, "b": 5.509, "c": 9.439, "beta": 125.07}, "sites": [["Ca", "4e", 0.2413, 0.0356, 0.749], ["Al", "2a", 0, 0, 0], ["Ta", "2d", 0.5, 0, 0.5], ["O", "4e", 0.1717, 0.2172, 0.4625], ["O", "4e", 0.2447, 0.7104, 0.4617], ["O", "4e", 0.3185, 0.017, 0.246]], "relaxed_in": "revPBE", "starting_structure": "a calculated one from the Open Quantum Materials Database", "before_relaxation": {"space_group": "P2_1/c", "cell": {"a": 5.363, "b": 5.422, "c": 9.299, "beta": 125.05}, "sites": [["Ca", "4e", 0.2402, 0.0368, 0.7486], ["Al", "2a", 0, 0, 0], ["Ta", "2d", 0.5, 0, 0.5], ["O", "4e", 0.1678, 0.2178, 0.4607], ["O", "4e", 0.2423, 0.7085, 0.4599], ["O", "4e", 0.3206, 0.0173, 0.2447]]}}, "notes_on_the_results": {"notes": ["Relaxed Ca₂AlTaO₆: space group P2_1/c, 20 atoms in the primitive cell, 11.58 Å³ per atom, 5.51 g/cm³", "Neighbours: Ca has 10 O (8 at 2.38 to 2.73 and 2 at 3.08 to 3.09 Å) [2 more O at 3.26 to 3.27 Å]. Al has 6 O (2 at 1.94 and 4 at 1.95 Å) [AlO₆ octahedron]. Ta has 6 O (4 at 2.00 and 2 at 2.01 Å) [TaO₆ octahedron]. O1 has 1 Al at 1.95 Å, 1 Ta at 2.00 Å (Al–O–Ta 156°) and 3 Ca (1 at 2.41, 1 at 2.63 and 1 at 2.70 Å). O2 has 1 Al at 1.95 Å, 1 Ta at 2.01 Å (Al–O–Ta 156°) and 3 Ca (1 at 2.41, 1 at 2.62 and 1 at 2.73 Å). O3 has 1 Al at 1.94 Å, 1 Ta at 2.00 Å (Al–O–Ta 156°) and 4 Ca (2 at 2.38 to 2.50 and 2 at 3.08 to 3.09 Å). The shortest Ca–Al distance is 3.20 Å, Ca–Ta 3.21 Å, Ca–Ca 3.81 Å and Al–Ta 3.86 Å.", "Formation energy: −2.887 eV per atom, from fcc Ca (space group Fm-3m), fcc Al (space group Fm-3m), bcc Ta (space group Im-3m) and O₂ molecules.", "Magnetism: no moments survive from a start with parallel spins.", "Band gap (revPBE): 4.23 eV, indirect, from a point near k = (0.4, 0.33, −0.4) to Γ. The least direct gap is 4.31 eV, at Γ. Here k is in the reciprocal axes of the conventional cell."]}, "run_times": {"this_calculation": ["revPBE single point, 2 runs (20 atoms): 17 s (36 k-points, spin-polarised) and 28 s (200 k-points) on 4 vCPUs (Intel Xeon).", "revPBE relaxation (20 atoms, 36 k-points, 6 steps): 17 s on 4 vCPUs (Intel Xeon).", "revPBE single point with band energies (20 atoms, 36 k-points, bands at 97 k-points): 8 s on 16 vCPUs (AMD EPYC).", "revPBE single point with band energies (20 atoms, 36 k-points, bands at 40 k-points): 18 s on 4 vCPUs (Intel Xeon).", "Together these used 7.5 vCPU-minutes."]}}